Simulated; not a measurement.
{"formula": "C28H12F2I2N4S12", "space_group": "P-1", "property": "magnetic ground state among collinear orders", "method": {"name": "r²SCAN+rVV10", "program": "dft", "known_error": "On metals with no moment on V to Ni or in an f shell in our tests, it told rightly whether a magnet has a net moment or is an antiferromagnet in 4 of 7, gave moments to 7 of 18 that have no magnetic order, and made weak magnets' moments several times too large. Its competing phases and elements may have used any of our builds. Put on one zero, their energies agreed within 0.13 meV per atom in nine of ten, but about one magnetic run in fifty ended in another state."}, "notes": ["The formula unit of a net moment is C₁₄H₆N₂S₆IF.", "The moments are spins alone, and a site's is that within a sphere whose radius is about 0.4 of its atom's shortest bond.", "A label such as C7 counts that element's sites, in the structure's order.", "The values with spin–orbit coupling rest on a further run, with no atom moved and the spins started along c. All the others leave it out.", "Without a U, r²SCAN+rVV10 can turn an insulating salt or complex with moments into a metal."], "caution": "Some of these results are doubtful; see the notes after them.", "values": {"magnetic_order": "ferromagnetic", "kind_of_order_is_decided_in_this_method": false, "net_moment_μB_per_formula_unit": 0.41, "magnetisation_T": 0.012, "site_moments_μB": {"C7": 0.07, "N1": 0.04, "N2": 0.03}, "spin_polarisation_at_fermi_level_percent": -30, "with_spin_orbit": {"net_spin_moment_μB_per_formula_unit": 0.4}, "without_it_on_the_same_k_points": {"net_spin_moment_μB_per_formula_unit": 0.4}, "list_of_orders": [{"order": "parallel spins", "energy_meV_per_magnetic_atom": 0}, {"order": "no moments", "energy_meV_per_magnetic_atom": 18.1}]}, "structure": {"cell": {"a": 6.648, "b": 7.556, "c": 17.412, "alpha": 93, "beta": 98.75, "gamma": 103.72}, "sites": [["C", "2i", 0.028, 0.2251, 0.0344], ["C", "2i", 0.034, 0.116, 0.1716], ["C", "2i", 0.0344, 0.7215, 0.0374], ["C", "2i", 0.0355, 0.9889, 0.6184], ["C", "2i", 0.0614, 0.2674, 0.5617], ["C", "2i", 0.0556, 0.6273, 0.1782], ["C", "2i", 0.0676, 0.9028, 0.428], ["C", "2i", 0.1873, 0.5015, 0.3177], ["C", "2i", 0.2353, 0.1538, 0.1608], ["C", "2i", 0.2556, 0.6583, 0.1631], ["C", "2i", 0.2837, 0.952, 0.464], ["C", "2i", 0.3722, 0.8282, 0.5075], ["C", "2i", 0.3979, 0.6332, 0.3175], ["C", "2i", 0.4208, 0.1233, 0.4589], ["H", "2i", 0.0223, 0.9314, 0.7759], ["H", "2i", 0.152, 0.4958, 0.3769], ["H", "2i", 0.1853, 0.3636, 0.2956], ["H", "2i", 0.2785, 0.6942, 0.5157], ["H", "2i", 0.4005, 0.7728, 0.3381], ["H", "2i", 0.4793, 0.4115, 0.6452], ["N", "2i", 0.1338, 0.9082, 0.6574], ["N", "2i", 0.1691, 0.409, 0.5544], ["S", "2i", 0.0343, 0.4317, 0.7359], ["S", "2i", 0.138, 0.3549, 0.8991], ["S", "2i", 0.151, 0.8513, 0.9039], ["S", "2i", 0.2882, 0.2306, 0.0718], ["S", "2i", 0.2954, 0.7256, 0.0712], ["S", "2i", 0.4801, 0.6359, 0.2229], ["I", "2i", 0.4914, 0.135, 0.2421], ["F", "2i", 0.3424, 0.2455, 0.4182]], "relaxed_in": "r²SCAN+rVV10", "starting_structure": "a measured one from the Crystallography Open Database"}, "ground_state": {"method": "r²SCAN+rVV10", "program": "dft", "energy_above_hull_meV_per_atom": 403}, "notes_on_the_results": {"notes": ["By their coarse meshes of k-points, the list's energies can be several meV off.", "The polarisation is averaged over about 0.1 eV, and is negative since it favours the minority spin.", "Its volume ends 5% smaller than in the measured structure from which it began. The calculation leaves out thermal and zero-point expansion.", "The magnetic order is undecided, since no order with opposed spins was tried. The values are for parallel spins. DFT often gives a metal weak moments that the real one lacks, so this one's may not be real.", "This is the lowest state found from two collinear starts. The list's distances and energies, per magnetic atom, are from rougher runs with fewer k-points, on the structure relaxed from parallel spins. With the two compared states relaxed and with the full k-points, the best other state lies 9.5 meV per magnetic atom higher. Most of the moment lies outside the spheres of the atoms that count as magnetic, so these energies aren't couplings between those atoms' spins. The atoms that count as magnetic here are 7% of the C.", "The ground state's Fermi level lies about 0.3 eV below a gap of about 1.2 eV, with 2 holes between them for every 60 atoms. It isn't a half-metal: the majority spin has a gap of 1.32 eV, but the Fermi level lies 0.19 eV below it."]}}